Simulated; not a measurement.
{"formula": "Fe(VO)2(PO4)2", "space_group": "P2_1/c", "property": "effective masses", "method": {"name": "r²SCAN+U without spin–orbit coupling or phonons, as the bare bands' conductivity masses, averaged over each edge's carriers at 300 K", "program": "The DFT code and BoltzTraP2 26.3.1"}, "notes": ["A carrier's mass is the harmonic mean over directions.", "The distance to the next band is the least at one k-point, among the states within 0.1 eV of the edge.", "The moments are held in their order, which a real crystal may have lost at 300 K. Another order, even of nearly the same energy, can halve or double a heavy mass.", "Values are capped at 50 mₑ. A heavier mass is only rough, and the interpolation's noise can make it far too light.", "These masses can depend strongly on the U, and with the same U two codes differed by a quarter in one of our tests. Real carriers in such a crystal may hop as small polarons, which are left out.", "The remaining notes are on the crystal's structure and ground state.", "In our tests on oxides, the gap in r²SCAN with a U missed measured ones by 0.5 eV on average, and was about as often too wide as too narrow.", "r²SCAN+U can choose the wrong magnetic order, or give one to a crystal that really has none."], "caution": "Some of these results are doubtful; see the notes after them.", "values": {"electron_mass_mₑ": 6.7, "electron_masses_by_direction_mₑ": {"along c": 2.4, "along b": 33, "along a": "over 50"}, "electron_density_of_states_mass_mₑ": 12, "effective_density_of_conduction_states_at_300_K_per_cm3": 1e+21, "distance_to_the_next_conduction_band_of_its_spin_eV": 0.0, "hole_mass_mₑ": "over 50", "hole_masses_by_direction_mₑ": {"along b": 29, "along c": "over 50", "along a": "over 50"}, "hole_density_of_states_mass_mₑ": 15, "effective_density_of_valence_states_at_300_K_per_cm3": 1.5e+21, "distance_to_the_next_valence_band_of_its_spin_eV": 0.0}, "structure": {"cell": {"a": 6.351, "b": 7.335, "c": 7.41, "beta": 90.12}, "sites": [["Fe", "2a", 0, 0, 0], ["V", "4e", 0.2594, 0.2202, 0.3299], ["P", "4e", 0.2517, 0.6204, 0.1245], ["O", "4e", 0.0584, 0.7503, 0.6217], ["O", "4e", 0.2365, 0.1635, 0.1146], ["O", "4e", 0.2282, 0.0067, 0.7901], ["O", "4e", 0.258, 0.5088, 0.9516], ["O", "4e", 0.4437, 0.7438, 0.142]], "relaxed_in": "r²SCAN+U (U = 2.5 eV on Fe and 1 eV on V)", "starting_structure": "a guess, made by putting other elements into another crystal's structure, and relaxing or resizing it with learned potentials"}, "ground_state": {"method": "r²SCAN+U", "program": "dft", "energy_above_hull_meV_per_atom": 0, "magnetic_order": "antiferromagnetic"}, "notes_on_the_results": {"notes": ["Electrons: 2.44 mₑ along c, 33.2 along b and 91 along a, with a harmonic mean of 6.66. Their density-of-states mass, with all bands and valleys, is 11.7 mₑ. At the edge's own wavevector, the next band of its spin lies 0.07 eV higher. Among the states within 0.1 eV of the edge, that vertical distance falls to zero.", "Holes: 29.4 mₑ along b, 54 along c and 870 along a, with a harmonic mean of 56. Their density-of-states mass, with all bands and valleys, is 15.2 mₑ. At the edge's own wavevector, the next band of its spin lies 0.08 eV lower. Among the states within 0.1 eV of the edge, that vertical distance falls to zero.", "The magnetic cell is twice as large as the crystal's primitive cell. That folds the bands, so the next band can be the same one, brought from another wavevector."], "on_the_method": {"known_error": "We have no test on magnets or on bands as narrow as its electrons' and holes', whose masses depend strongly on the functional and the U, and whose real carriers often hop as small polarons."}}, "run_times": {"this_property": ["r²SCAN+U single point with band energies, 8 runs (60 atoms, 64 k-points, spin-polarised): from 47 s (bands at 1 k-point) to 5.7 min (bands at 261 k-points) on 16 vCPUs (AMD EPYC), summing to 28 min.", "BoltzTraP2, band interpolation and Boltzmann transport (60 atoms, 28 bands, 437 irreducible k-points): 7 s on 4 vCPUs (AMD EPYC).", "Together these used 7.6 vCPU-hours."]}}